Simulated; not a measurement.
{"molecule": "BOCl2", "what": "The cross section and rate for the ionisation of dichlorooxoboron by electrons, with its polarisability, in the gas", "formula": "BCl2O", "about": "Each species is calculated as one molecule in vacuum, in its lowest form found. Molecules are chosen to fill series, and some have never been made.", "series": ["The ions of MOCl2, in the gas", "The ions of BOClₙ, in the gas"], "method": {"structure": "The lowest form found of the neutral, a doublet, from starts that the learned potential OrbMol-v2 proposed. It was relaxed in ωB97X-D3(BJ), in PySCF.", "cross_section": "The binary-encounter-Bethe (BEB) model of Kim and Rudd (Phys. Rev. A 50, 3954), a formula with no fitted constant, on the binding and kinetic energies of Hartree–Fock orbitals from PySCF 2.15.1. Those are in def2-TZVP. The level with the largest share (94%) of the orbital that ωB97X-D3(BJ)'s ion lacks is moved to ωB97M-V's vertical ionisation energy, as is any that lies above that, and the others keep Hartree–Fock's energies, which are often too deep. The rates depend strongly on those levels, so they're rougher than the peak. It's the total over all the ions that a collision gives, but leaves out excitation followed by autoionisation. Orbitals of like energies are listed together. Atoms beyond Ne have that basis uncontracted, and SBKJC core potentials, after Huo and Kim (Chem. Phys. Lett. 319, 576). Ionisation from those cores is left out.", "on_G₀W₀'s_levels": "The same sum, on ωB97X-D3(BJ)'s orbitals in that basis, with their binding energies from PySCF's G₀W₀ (density-fitted, by analytic continuation), and with no level moved. Each estimates a band of the photoelectron spectrum, without spin–orbit coupling, though beyond about 20 eV a real band often breaks up into satellites. Levels that DFT puts deeper than 40 eV only keep DFT's energies, and are marked so. A level's make-up is Löwdin's, in the free atoms' orbitals. Each spin has levels of its own, which only roughly stand for the ion's multiplets.", "dipole_and_polarisability": "ωB97M-V without its VV10 term, in PySCF, with all electrons in x2c-TZVPPall and diffuse functions. The polarisability is the electronic part alone, from the dipole in small static fields."}, "checks_against_measurements": ["On 13 measured peak cross sections of main-group molecules (etchants, CO2 and halides of Si, Ga, Ge and Sn), BEB on Hartree–Fock's levels is off by a mean of 1.54 Å² (20.6%), and it misses the limits that were set beforehand (20% in values, 50% in their differences, and 85% of those with the right sign). Its mean signed error is -9.8%, and its largest is 3.71 Å². Its differences between related molecules are 38% off, and 10 of the 11 that are clearly not zero have the right sign. On those 13, BEB on G₀W₀'s levels is off by 22.7%, and misses the limits too. On 7 more (alcohols, oxides of nitrogen and C2H2), which are too few to judge, the two are off by 12.5% and 20.6%, or 16.1% and 19.5% with a rough value for SiMe4.", "The rates, and the cross sections away from the peak, aren't checked.", "On 240 measured photoelectron bands up to 20 eV, of 50 small closed-shell molecules with no metal (matched in order), G₀W₀ is off by a mean of 0.24 eV (1.6%) and at most 1.0 eV, which passes the limit of 3% that was set beforehand. On 58 measured first bands of closed shells, many with heavy atoms, G₀W₀ is off by a mean of 0.15 eV (1.3%) and at most 0.5 eV, which passes the limit of 3% that was set beforehand. Radicals' aren't checked.", "On 16 measured polarisabilities (of hydrides, halides, three metallocenes and OsO4), ωB97M-V is off by a mean of 0.31 Å³ (3.6%), which passes the limit of 6% that was set beforehand, as do its trends. It had no case like this one, so this counts as unchecked."], "doubts": ["Some of these results are doubtful; see the notes after them."], "vertical_ionisation_energy_eV": {"ωB97M-V": 12.23, "PBE0-D3(BJ)": 11.98, "r²SCAN-D4": 11.83, "B2GP-PLYP-D3(BJ)": 12.19, "CCSD(T)": 12.33}, "Hartree–Fock_orbitals_[binding_eV,kinetic_eV,electrons]": [[13.0, 25.4, 2, "moved to the ionisation energy"], [13.3, 23.7, 2], [13.6, 26.8, 1], [13.6, 35.0, 1], [13.9, 25.8, 1], [14.0, 28.8, 1], [15.4, 35.5, 1], [16.3, 25.4, 1], [16.3, 43.8, 1], [17.3, 38.5, 1], [17.4, 54.3, 1], [17.7, 33.5, 1], [19.4, 49.9, 1], [20.2, 57.8, 2], [30.6, 15.6, 2], [31.2, 20.2, 1], [31.5, 17.3, 1], [35.5, 70.4, 1], [39.5, 79.3, 1], [210.9, 296.7, 2], [562.1, 794.5, 2]], "BEB_cross_section_Å²": {"15 eV": 0.546, "20 eV": 2.29, "30 eV": 5.1, "50 eV": 7.61, "70 eV": 8.26, "100 eV": 8.17, "200 eV": 6.59, "500 eV": 3.91, "1000 eV": 2.38}, "its_peak": {"eV": 80, "Å²": 8.31}, "BEB_rate_coefficient_for_Maxwellian_electrons_m³_per_s": {"kT = 2 eV": {"value": 7.4e-17, "with_the_methods'_highest_and_lowest_ionisation_energies": [7.2e-17, 8.3e-17]}, "kT = 3 eV": {"value": 8.9e-16, "with_the_methods'_highest_and_lowest_ionisation_energies": [8.8e-16, 9.6e-16]}, "kT = 5 eV": {"value": 7.8e-15, "with_the_methods'_highest_and_lowest_ionisation_energies": [7.7e-15, 8.1e-15]}, "kT = 10 eV": {"value": 4.9e-14, "with_the_methods'_highest_and_lowest_ionisation_energies": [4.9e-14, 5e-14]}}, "on_G₀W₀'s_levels": {"G₀W₀_levels_[binding_eV,kinetic_eV,electrons,make-up]": [[12.4, 26.6, 2, "96% Cl 3p"], [12.7, 42.7, 1, "55% Cl 3p, 45% O 2p"], [12.8, 24.1, 2, "100% Cl 3p"], [12.9, 28.6, 1, "88% Cl 3p"], [13.1, 38.4, 1, "64% Cl 3p, 33% O 2p"], [13.2, 27.6, 1, "90% Cl 3p"], [14.2, 46.3, 1, "56% Cl 3p, 39% O 2p"], [15.0, 37.0, 1, "42% O 2p, 30% Cl 3p"], [15.4, 44.1, 1, "55% O 2p, 22% B 2p"], [15.6, 26.2, 1, "72% Cl 3p"], [15.9, 48.1, 1, "51% O 2p, 31% Cl 3p"], [16.4, 44.1, 1, "41% O 2p, 39% Cl 3p"], [17.2, 46.1, 1, "53% O 2p, 29% Cl 3p"], [17.7, 40.7, 1, "43% Cl 3p, 24% O 2p"], [18.1, 46.6, 1, "36% O 2p, 34% Cl 3p"], [26.2, 15.8, 2, "77% Cl 3s, 22% B 2p"], [26.7, 20.8, 1, "72% Cl 3s"], [26.9, 18.5, 1, "74% Cl 3s"], [31.2, 71.9, 1, "67% O 2s"], [33.1, 77.9, 1, "74% O 2s"], [189.9, 296.3, 2, "99% B 1s", "DFT's"], [525.5, 793.9, 2, "100% O 1s", "DFT's"]], "BEB_cross_section_Å²": {"15 eV": 0.705, "20 eV": 2.77, "30 eV": 5.84, "50 eV": 8.55, "70 eV": 9.21, "100 eV": 9.05, "200 eV": 7.25, "500 eV": 4.28, "1000 eV": 2.6}, "its_peak": {"eV": 78, "Å²": 9.24}, "BEB_rate_coefficient_for_Maxwellian_electrons_m³_per_s": {"kT = 2 eV": 9.2e-17, "kT = 3 eV": 1.1e-15, "kT = 5 eV": 9.2e-15, "kT = 10 eV": 5.6e-14}, "agreement": "Its first level, at 12.41 eV, is 1% above ωB97M-V's vertical ionisation energy without its spin–orbit shift. Its peak is 11% above that on Hartree–Fock's levels, and its rate at kT = 3 eV is 22% above theirs."}, "in_ωB97M-V": {"dipole_moment_D": 0.61, "mean_polarisability_Å³": 6.86}, "atoms_in_ωB97X-D3(BJ)_Å": "B 0.000 0.000 0.000; O -0.380 -1.196 -0.465; Cl -0.679 1.420 -0.753; Cl 1.141 0.038 1.319", "notes_on_the_results": {"doubts": ["In ωB97M-V, BOCl2⁺ at the neutral's structure is a mixture of spins (⟨S²⟩ is 0.93, against 0.00 for a pure singlet), and no energy is corrected for that."]}, "run_times": ["ωB97X-D3(BJ) relaxations of a neutral species, with its vibrations, and its single points in four functionals and with spin–orbit coupling, and its ions at that structure, its Hartree–Fock orbitals and its dipole in small fields, in PySCF (4 atoms): 257 s on 4 vCPUs (AMD EPYC).", "ωB97X-D3(BJ) single points of a neutral and its cation, with the neutral's Hartree–Fock orbitals and G0W0 levels, in PySCF (4 atoms): 48 s on 4 vCPUs (AMD EPYC)."]}